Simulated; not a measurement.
{"material": "PbTiO₃/KTaO₃ on DyScO₃(001)", "family": "junctions of perovskite oxides", "design": {"substrate": "DyScO3", "face": "001", "first": "PbTiO3", "second": "KTaO3"}, "junction": "PbTiO₃/KTaO₃ on DyScO₃(001)", "structure": "perovskite", "substrate": "DyScO₃", "face": "(001)", "method": {"program": "dft", "version": "0.2.0 for most permittivities and relaxations of superlattices", "settings": "PAW at 520 eV. Each layer is relaxed in r²SCAN as a strained bulk crystal. Its band edges are those of a dielectric-dependent hybrid, which is PBE0 with its share of exact exchange set once to the inverse of the layer's electronic permittivity in r²SCAN. r²SCAN adds the shifts from a finer k-mesh and from spin–orbit coupling. The potentials at the atoms of an r²SCAN superlattice line up the two layers, whose middles are held while the interfaces relax, and the barriers are the mean of its two interfaces'."}, "check_against_measurements": {"summary": "The barrier for holes was compared with five measured junctions (Schafranek et al., 2011; Treske et al., 2015; Baniecki et al., 2017; Kim et al., 2019; Hoffmann et al., 2026), which are too few for a verdict. Two of the five are photoemission values that their authors think 0.3 and 0.4 eV too small, and two more junctions were left out since laboratories disagree. Its mean error was 0.58 eV in a value, more than the measured values' mean size of 0.34 eV, and 0.43 eV in a change between two junctions, which beats predicting no change (0.73 eV) only through one of the five. Two barriers calculated as 1.1 eV were measured as 0.16 and 0.30 eV, and one calculated as −0.54 eV as 0.15 eV. HSE06, which hadn't been chosen beforehand, did better on the same five, with 0.37 eV in a value and 0.16 eV in a change. The barrier for electrons did worse than predicting no change, with a mean error of 1.2 eV on six junctions, whose values were derived from valence offsets and gaps, or from tunnelling fits that their authors call underestimates (Kim et al., 2017 and 2019; Cho et al., 2021). Alloys and the gaps are unchecked.", "properties": {"barrier for holes": {"bar": "missed, with too few cases, an error in a change of 0.43 eV, against a bar of 0.35 and 0.73 for predicting no change, and an error in a value of 0.58 eV, against a bar of 0.17", "least_change_taken_as_resolved": "0.75 eV"}}, "failed": {"barrier for electrons": "an error in a change of 0.83 eV, against a bar of 0.13 and 0.27 for predicting no change"}}, "warnings": "An alloy is one small ordered cell, the interfaces are undoped, and the atoms don't vibrate. Whether a layer could be grown, or would relax its strain, separate or take another structure, is untested. Each bulk layer keeps a centre of inversion, so a ferroelectric is calculated unpolarised. The superlattice's free planes can polarise. In five junctions with a titanate, barring their moves in the plane changed the r²SCAN line-up by up to 0.05 eV. Relaxed in the DFT code's r²SCAN, eleven alloys' lattice constants lay from 0.1% below to 0.8% above the interpolated ones, so an alloy's strains can be out by that much. Two B cations in equal amounts are in rock-salt order, whose gap may be far from a random alloy's. The layers share an AO plane at one interface and a BO₂ plane at the other, and the barriers are the mean of the two. Those planes leave no charge even where the cations' valences differ, so any electron gas is left out.", "definitions": "The barrier for electrons is the second layer's conduction edge less the first's, and that for holes is the first's valence edge less the second's. Of the four methods, the last is the result, and the only one that the check against measurements speaks of. The substrate only sets the lattice in the plane. Strain is positive under tension, against a lattice that in an alloy is interpolated linearly between calculated ones.", "barriers_from_the_first_layer_into_the_second_eV": {"r²SCAN": {"electrons": 0.107, "holes": 0.687}, "HSE06": {"electrons": -0.053, "holes": 0.992}, "dielectric-dependent hybrid": {"electrons": 0.22, "holes": 1.251}, "that hybrid with spin–orbit coupling": {"electrons": 0.113, "holes": 1.245}}, "calculated_alignment": "straddling (type I)", "layers": [{"material": "PbTiO₃", "is_an_ordered_model_of_an_alloy": false, "strains_along_the_cell_vectors_in_the_plane_percent": [0.05, 0.05], "principal_strains_in_the_plane_percent": [0.05, 0.05], "strain_along_the_growth_percent": -0.09, "mean_bonds_A": {"Ti–O": 1.97}, "mean_B_O_B_angles_degrees": {"in the plane": 174.9, "across the plane": 173.0}, "electronic_permittivity_r2scan": 7.59, "share_of_exact_exchange": 0.132, "orbitals_of_the_edges_r2scan": {"valence": {"O 2p": 0.735, "Pb 6s": 0.263}, "conduction": {"Ti 3d": 0.998}}, "gap_eV": {"r²SCAN": 1.868, "HSE06": 2.68, "dielectric-dependent hybrid": 2.5, "that hybrid with spin–orbit coupling": 2.467}, "structure_before_relaxing_A": {"symbols": ["O", "O", "O", "O", "O", "O", "O", "O", "O", "O", "O", "O", "Ti", "Ti", "Ti", "Ti", "Pb", "Pb", "Pb", "Pb"], "cell": [[5.567, 0.0, 0.0], [0.0, 5.567, 0.0], [0.0, 0.0, 7.866455]], "positions": [[1.252575, 1.530925, -0.196653], [4.036075, 1.252575, 0.196653], [1.530925, 4.314425, -0.196653], [4.314425, 4.036075, 0.196653], [0.278361, 0.0, 1.966614], [2.505139, 2.7835, 1.966614], [1.252575, 1.530925, 4.129881], [4.036075, 1.252575, 3.736574], [1.530925, 4.314425, 4.129881], [4.314425, 4.036075, 3.736574], [-0.278361, 0.0, 5.899842], [3.061861, 2.7835, 5.899842], [0.0, 0.0, 0.0], [2.7835, 2.7835, 0.0], [0.0, 0.0, 3.933228], [2.7835, 2.7835, 3.933228], [2.7835, 0.0, 1.966614], [0.0, 2.7835, 1.966614], [2.7835, 0.0, 5.899842], [0.0, 2.7835, 5.899842]]}, "structure_after_relaxing_A": {"symbols": ["O", "O", "O", "O", "O", "O", "O", "O", "O", "O", "O", "O", "Ti", "Ti", "Ti", "Ti", "Pb", "Pb", "Pb", "Pb"], "cell": [[5.567, 0.0, 0.0], [0.0, 5.567, 0.0], [0.0, 0.0, 7.861869]], "positions": [[1.38437, 1.399154, 7.774824], [4.16787, 1.384346, 0.087046], [1.39913, 4.182654, 7.774824], [4.18263, 4.167846, 0.087046], [0.120273, 0.000107, 1.965467], [2.663227, 2.783607, 1.965467], [1.38437, 1.399154, 4.01798], [4.16787, 1.384346, 3.843889], [1.39913, 4.182654, 4.01798], [4.18263, 4.167846, 3.843889], [5.446727, -0.000107, 5.896402], [2.903773, 2.783393, 5.896402], [0.0, 0.0, 0.0], [2.7835, 2.7835, 0.0], [0.0, 0.0, 3.930935], [2.7835, 2.7835, 3.930935], [2.787831, -0.001639, 1.965467], [-0.004331, 2.781861, 1.965467], [2.779169, 0.001639, 5.896402], [0.004331, 2.785139, 5.896402]]}}, {"material": "KTaO₃", "is_an_ordered_model_of_an_alloy": false, "strains_along_the_cell_vectors_in_the_plane_percent": [-1.35, -1.35], "principal_strains_in_the_plane_percent": [-1.35, -1.35], "strain_along_the_growth_percent": 0.5, "mean_bonds_A": {"Ta–O": 1.98}, "mean_B_O_B_angles_degrees": {"in the plane": 179.9, "across the plane": 180.0}, "electronic_permittivity_r2scan": 4.88, "share_of_exact_exchange": 0.205, "orbitals_of_the_edges_r2scan": {"valence": {"O 2p": 1.0}, "conduction": {"Ta 5d": 1.0}}, "gap_eV": {"r²SCAN": 2.662, "HSE06": 3.62, "dielectric-dependent hybrid": 3.97, "that hybrid with spin–orbit coupling": 3.824}, "structure_before_relaxing_A": {"symbols": ["O", "O", "O", "O", "O", "O", "O", "O", "O", "O", "O", "O", "Ta", "Ta", "Ta", "Ta", "K", "K", "K", "K"], "cell": [[5.567, 0.0, 0.0], [0.0, 5.567, 0.0], [0.0, 0.0, 8.045188]], "positions": [[1.252575, 1.530925, -0.20114], [4.036075, 1.252575, 0.20114], [1.530925, 4.314425, -0.20114], [4.314425, 4.036075, 0.20114], [0.278336, 0.0, 2.011297], [2.505164, 2.7835, 2.011297], [1.252575, 1.530925, 4.223734], [4.036075, 1.252575, 3.821454], [1.530925, 4.314425, 4.223734], [4.314425, 4.036075, 3.821454], [-0.278336, 0.0, 6.033891], [3.061836, 2.7835, 6.033891], [0.0, 0.0, 0.0], [2.7835, 2.7835, 0.0], [0.0, 0.0, 4.022594], [2.7835, 2.7835, 4.022594], [2.7835, 0.0, 2.011297], [0.0, 2.7835, 2.011297], [2.7835, 0.0, 6.033891], [0.0, 2.7835, 6.033891]]}, "structure_after_relaxing_A": {"symbols": ["O", "O", "O", "O", "O", "O", "O", "O", "O", "O", "O", "O", "Ta", "Ta", "Ta", "Ta", "K", "K", "K", "K"], "cell": [[5.567, 0.0, 0.0], [0.0, 5.567, 0.0], [0.0, 0.0, 8.019799]], "positions": [[1.390608, 1.39288, 8.0192], [4.174108, 1.39062, 0.000599], [1.392892, 4.17638, 8.0192], [4.176392, 4.17412, 0.000599], [0.000691, 0.000161, 2.00495], [2.782809, 2.783661, 2.00495], [1.390608, 1.39288, 4.010499], [4.174108, 1.39062, 4.0093], [1.392892, 4.17638, 4.010499], [4.176392, 4.17412, 4.0093], [5.566309, -0.000161, 6.014849], [2.784191, 2.783339, 6.014849], [0.0, -0.0, 0.0], [2.7835, 2.7835, 0.0], [0.0, -0.0, 4.009899], [2.7835, 2.7835, 4.009899], [2.783471, -7e-06, 2.00495], [2.9e-05, 2.783493, 2.00495], [2.783529, 7e-06, 6.014849], [-2.9e-05, 2.783507, 6.014849]]}}], "superlattice": {"thicknesses_A": {"KTaO₃": 22.1, "PbTiO₃": 25.6}, "atoms_held": [1, 3, 6, 8, 11, 14, 17, 20, 23, 26, 29, 31, 34, 36, 39, 42, 45, 48, 51, 53, 56, 59, 63, 66, 70, 73, 76, 79, 82, 85, 89, 92, 95, 98, 102, 105, 108, 111, 115, 118], "structure_before_relaxing_A": {"symbols": ["O", "O", "O", "O", "O", "O", "O", "O", "O", "O", "O", "O", "O", "O", "O", "O", "O", "O", "O", "O", "O", "O", "O", "O", "O", "O", "O", "O", "O", "O", "O", "O", "O", "Ta", "Ta", "Ta", "Ta", "Ta", "Ta", "Ta", "Ta", "Ta", "Ta", "Ta", "K", "K", "K", "K", "K", "K", "K", "K", "K", "K", "K", "O", "O", "O", "O", "O", "O", "O", "O", "O", "O", "O", "O", "O", "O", "O", "O", "O", "O", "O", "O", "O", "O", "O", "O", "O", "O", "O", "O", "O", "O", "O", "O", "O", "O", "O", "O", "O", "O", "O", "Ti", "Ti", "Ti", "Ti", "Ti", "Ti", "Ti", "Ti", "Ti", "Ti", "Ti", "Ti", "Ti", "Pb", "Pb", "Pb", "Pb", "Pb", "Pb", "Pb", "Pb", "Pb", "Pb", "Pb", "Pb", "Pb"], "cell": [[5.567, 0.0, 0.0], [0.0, 5.567, 0.0], [0.0, 0.0, 47.605522]], "positions": [[1.390608, 1.39288, 47.604923], [1.390608, 1.39288, 8.0192], [1.390608, 1.39288, 16.038999], [4.174108, 1.39062, 8.020398], [4.174108, 1.39062, 16.040197], [1.392892, 4.17638, 47.604923], [1.392892, 4.17638, 8.0192], [1.392892, 4.17638, 16.038999], [4.176392, 4.17412, 8.020398], [4.176392, 4.17412, 16.040197], [0.000691, 0.000161, 2.00495], [0.000691, 0.000161, 10.024749], [0.000691, 0.000161, 18.044548], [2.782809, 2.783661, 2.00495], [2.782809, 2.783661, 10.024749], [2.782809, 2.783661, 18.044548], [1.390608, 1.39288, 4.010499], [1.390608, 1.39288, 12.030298], [1.390608, 1.39288, 20.050097], [4.174108, 1.39062, 4.0093], [4.174108, 1.39062, 12.029099], [4.174108, 1.39062, 20.048898], [1.392892, 4.17638, 4.010499], [1.392892, 4.17638, 12.030298], [1.392892, 4.17638, 20.050097], [4.176392, 4.17412, 4.0093], [4.176392, 4.17412, 12.029099], [4.176392, 4.17412, 20.048898], [5.566309, 5.566839, 6.014849], [5.566309, 5.566839, 14.034648], [2.784191, 2.783339, 6.014849], [2.784191, 2.783339, 14.034648], [2.784191, 2.783339, 22.054447], [0.0, 0.0, 0.0], [0.0, 0.0, 8.019799], [0.0, 0.0, 16.039598], [2.7835, 2.7835, 8.019799], [2.7835, 2.7835, 16.039598], [0.0, 0.0, 4.009899], [0.0, 0.0, 12.029698], [0.0, 0.0, 20.049497], [2.7835, 2.7835, 4.009899], [2.7835, 2.7835, 12.029698], [2.7835, 2.7835, 20.049497], [2.783471, 5.566993, 2.00495], [2.783471, 5.566993, 10.024749], [2.783471, 5.566993, 18.044548], [2.9e-05, 2.783493, 2.00495], [2.9e-05, 2.783493, 10.024749], [2.9e-05, 2.783493, 18.044548], [2.783529, 7e-06, 6.014849], [2.783529, 7e-06, 14.034648], [5.566971, 2.783507, 6.014849], [5.566971, 2.783507, 14.034648], [5.566971, 2.783507, 22.054447], [1.38437, 1.399154, 23.932869], [1.38437, 1.399154, 31.794738], [1.38437, 1.399154, 39.656607], [4.16787, 1.384346, 24.10696], [4.16787, 1.384346, 31.968829], [4.16787, 1.384346, 39.830698], [4.16787, 1.384346, 0.087046], [1.39913, 4.182654, 23.932869], [1.39913, 4.182654, 31.794738], [1.39913, 4.182654, 39.656607], [4.18263, 4.167846, 24.10696], [4.18263, 4.167846, 31.968829], [4.18263, 4.167846, 39.830698], [4.18263, 4.167846, 0.087046], [0.120273, 0.000107, 25.985381], [0.120273, 0.000107, 33.84725], [0.120273, 0.000107, 41.709119], [2.663227, 2.783607, 25.985381], [2.663227, 2.783607, 33.84725], [2.663227, 2.783607, 41.709119], [1.38437, 1.399154, 28.037894], [1.38437, 1.399154, 35.899763], [1.38437, 1.399154, 43.761632], [4.16787, 1.384346, 27.863803], [4.16787, 1.384346, 35.725672], [4.16787, 1.384346, 43.587541], [1.39913, 4.182654, 28.037894], [1.39913, 4.182654, 35.899763], [1.39913, 4.182654, 43.761632], [4.18263, 4.167846, 27.863803], [4.18263, 4.167846, 35.725672], [4.18263, 4.167846, 43.587541], [5.446727, 5.566893, 22.054447], [5.446727, 5.566893, 29.916316], [5.446727, 5.566893, 37.778185], [5.446727, 5.566893, 45.640054], [2.903773, 2.783393, 29.916316], [2.903773, 2.783393, 37.778185], [2.903773, 2.783393, 45.640054], [0.0, 0.0, 24.019914], [0.0, 0.0, 31.881783], [0.0, 0.0, 39.743652], [2.7835, 2.7835, 24.019914], [2.7835, 2.7835, 31.881783], [2.7835, 2.7835, 39.743652], [2.7835, 2.7835, -0.0], [0.0, 0.0, 27.950849], [0.0, 0.0, 35.812718], [0.0, 0.0, 43.674587], [2.7835, 2.7835, 27.950849], [2.7835, 2.7835, 35.812718], [2.7835, 2.7835, 43.674587], [2.787831, 5.565361, 25.985381], [2.787831, 5.565361, 33.84725], [2.787831, 5.565361, 41.709119], [5.562669, 2.781861, 25.985381], [5.562669, 2.781861, 33.84725], [5.562669, 2.781861, 41.709119], [2.779169, 0.001639, 22.054447], [2.779169, 0.001639, 29.916316], [2.779169, 0.001639, 37.778185], [2.779169, 0.001639, 45.640054], [0.004331, 2.785139, 29.916316], [0.004331, 2.785139, 37.778185], [0.004331, 2.785139, 45.640054]]}, "structure_after_relaxing_A": {"symbols": ["O", "O", "O", "O", "O", "O", "O", "O", "O", "O", "O", "O", "O", "O", "O", "O", "O", "O", "O", "O", "O", "O", "O", "O", "O", "O", "O", "O", "O", "O", "O", "O", "O", "Ta", "Ta", "Ta", "Ta", "Ta", "Ta", "Ta", "Ta", "Ta", "Ta", "Ta", "K", "K", "K", "K", "K", "K", "K", "K", "K", "K", "K", "O", "O", "O", "O", "O", "O", "O", "O", "O", "O", "O", "O", "O", "O", "O", "O", "O", "O", "O", "O", "O", "O", "O", "O", "O", "O", "O", "O", "O", "O", "O", "O", "O", "O", "O", "O", "O", "O", "O", "Ti", "Ti", "Ti", "Ti", "Ti", "Ti", "Ti", "Ti", "Ti", "Ti", "Ti", "Ti", "Ti", "Pb", "Pb", "Pb", "Pb", "Pb", "Pb", "Pb", "Pb", "Pb", "Pb", "Pb", "Pb", "Pb"], "cell": [[5.567, 0.0, 0.0], [0.0, 5.567, 0.0], [0.0, 0.0, 47.605522]], "positions": [[1.40365, 1.397269, 47.555304], [1.390608, 1.39288, 8.0192], [1.391215, 1.39226, 16.036083], [4.174108, 1.39062, 8.020398], [4.174942, 1.391135, 16.039819], [1.396212, 4.166863, 47.554485], [1.392892, 4.17638, 8.0192], [1.39253, 4.175748, 16.036024], [4.176392, 4.17412, 8.020398], [4.176242, 4.174248, 16.039811], [0.013666, 0.001597, 2.016617], [0.000691, 0.000161, 10.024749], [0.005695, -0.000105, 18.040776], [2.769849, 2.785555, 2.00856], [2.782809, 2.783661, 10.024749], [2.778233, 2.783459, 18.040738], [1.389402, 1.392273, 4.017571], [1.390608, 1.39288, 12.030298], [1.393268, 1.390669, 20.05602], [4.175596, 1.391071, 4.007916], [4.174108, 1.39062, 12.029099], [4.169791, 1.385649, 20.03809], [1.390479, 4.178353, 4.017646], [1.392892, 4.17638, 12.030298], [1.399127, 4.182008, 20.056139], [4.176704, 4.177403, 4.00804], [4.176392, 4.17412, 12.029099], [4.175499, 4.175468, 20.038014], [5.564018, 5.567698, 6.017982], [5.566309, 5.566839, 14.034648], [2.78555, 2.784151, 6.01593], [2.784191, 2.783339, 14.034648], [2.802547, 2.783166, 22.034234], [-0.004621, 0.00289, 0.053905], [0.0, 0.0, 8.019799], [0.00078, -1e-05, 16.039224], [2.7835, 2.7835, 8.019799], [2.783581, 2.783504, 16.039254], [2.5e-05, 0.001318, 4.034263], [0.0, 0.0, 12.029698], [0.00036, -0.000149, 20.050566], [2.782116, 2.784841, 4.000365], [2.7835, 2.7835, 12.029698], [2.78633, 2.78332, 20.050618], [2.781724, 5.569031, 1.990527], [2.783471, 5.566993, 10.024749], [2.783844, 5.566823, 18.03929], [-0.000709, 2.785618, 1.990499], [2.9e-05, 2.783493, 10.024749], [0.000497, 2.783323, 18.040076], [2.783711, 0.00066, 6.01699], [2.783529, 7e-06, 14.034648], [5.566906, 2.784162, 6.016988], [5.566971, 2.783507, 14.034648], [5.567699, 2.783479, 22.106025], [1.416794, 1.367969, 24.008814], [1.38437, 1.399154, 31.794738], [1.411431, 1.368031, 39.66533], [4.156603, 1.371572, 24.067139], [4.16787, 1.384346, 31.968829], [4.199887, 1.411903, 39.816148], [4.171915, 1.406745, -0.004349], [1.416636, 4.198498, 24.008909], [1.39913, 4.182654, 31.794738], [1.367483, 4.156303, 39.665242], [4.156418, 4.19527, 24.067235], [4.18263, 4.167846, 31.968829], [4.155843, 4.200568, 39.815861], [4.163717, 4.173021, -0.004978], [0.063028, 0.000133, 25.989069], [0.120273, 0.000107, 33.84725], [0.090104, 0.00111, 41.70617], [2.717005, 2.783461, 25.989013], [2.663227, 2.783607, 33.84725], [2.691325, 2.785165, 41.694753], [1.389256, 1.394747, 28.018011], [1.38437, 1.399154, 35.899763], [1.362558, 1.419616, 43.717604], [4.177469, 1.393937, 27.894032], [4.16787, 1.384346, 35.725672], [4.151171, 1.363767, 43.615895], [1.391972, 4.175398, 28.017786], [1.39913, 4.182654, 35.899763], [1.41903, 4.207712, 43.71794], [4.179807, 4.17129, 27.893926], [4.18263, 4.167846, 35.725672], [4.206506, 4.151736, 43.61636], [5.543527, 5.566716, 22.034303], [5.463153, 5.566793, 29.918283], [5.446727, 5.566893, 37.778185], [5.516043, 5.569049, 45.63478], [2.88702, 2.783465, 29.918154], [2.903773, 2.783393, 37.778185], [2.840158, 2.78483, 45.623286], [0.009235, 5.6e-05, 24.032455], [0.0, 0.0, 31.881783], [-0.003238, 0.001312, 39.724972], [2.779444, 2.783546, 24.032434], [2.7835, 2.7835, 31.881783], [2.787859, 2.784781, 39.760803], [2.787215, 2.786364, 0.090551], [-0.004286, 0.00049, 27.957578], [0.0, 0.0, 35.812718], [0.003227, 0.00237, 43.635231], [2.790736, 2.783997, 27.95756], [2.7835, 2.7835, 35.812718], [2.778883, 2.785664, 43.714439], [2.786396, 5.566994, 25.999378], [2.787831, 5.565361, 33.84725], [2.787837, 5.568233, 41.697848], [5.566832, 2.783438, 25.981447], [5.562669, 2.781861, 33.84725], [5.572534, 2.785188, 41.697801], [2.790444, 0.00015, 22.265011], [2.775566, 0.000903, 29.922696], [2.779169, 0.001639, 37.778185], [2.779194, 0.00361, 45.60645], [0.007894, 2.784393, 29.913548], [0.004331, 2.785139, 37.778185], [-0.008634, 2.787431, 45.606382]]}}, "run_times": ["r²SCAN relaxation of a strained layer in the DFT code, 4 runs (20 atoms): 19 to 63 s each on 16 vCPUs (AMD EPYC, Intel Xeon).", "r²SCAN bands and permittivity of a strained layer in the DFT code, 2 runs (20 atoms): 55 to 91 s each on 16 vCPUs (AMD EPYC, Intel Xeon).", "r²SCAN, HSE06, dielectric-dependent hybrid and spin–orbit levels of a strained layer in the DFT code, 2 runs (20 atoms): 88 to 102 s each on 16 vCPUs (AMD EPYC).", "r²SCAN relaxation of the superlattice (120 atoms): 233 s on 16 vCPUs (Intel Xeon)."]}